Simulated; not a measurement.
{"material": "amorphous Si₂₁Ag₁₅Te₅₆Se₈", "nominal_atomic_percent": {"Ag": 15.0, "Se": 8.0, "Si": 21.0, "Te": 56.0}, "how_its_cells_were_made": "The learned potential PET-MAD-S 1.6 cooled 6 melts of about 100 atoms (starting temperature 1300 to 1700 K) at 15 to 19 K/ps, under 1 GPa and with its pressure corrected to DFT's, to 45% of their starting temperature, and then to 300 K in a few ps. VASP, in r²SCAN+rVV10 without spin, then relaxed each glass's atoms and volume at 0 K. The melts were cooled under a load, which was chosen to bring six trial glasses near their measured densities. So fast a quench leaves more disorder than a real glass has, and the composition may really crystallise or unmix.", "cells": 6, "density": {"method": "The volume that VASP's r²SCAN+rVV10 gave after the learned potential's quench.", "known_error": "It was about 4% under the measured density in 32 chalcogenide glasses and films.", "g_per_cm3": 5.42}, "thermal_conductivity": {"method": "Calculated by the harmonic theory of Allen and Feldman, in r²SCAN+rVV10 without spin, by our plane-wave PAW DFT code. That relaxed each cell's atoms again at its volume, to 0.003 eV/Å, and found its force constants by perturbation theory, at 420 eV and Γ. They were interpolated to 4×4×4 wavevectors. The long-ranged forces of the Born charges are left out in every cell, where the filled and empty levels at that k-point, which may be a defect's, lie within 0.5 eV, and the levels there are smeared by 0.05 eV. A mode's diffusivity sums its couplings to the others by the heat flux, and we gave that sum's delta function a Gaussian's standard deviation of 0.31 to 0.34 meV, which is four spacings of the lower half of the modes. The modes have Bose–Einstein statistics, and the structure is frozen at every temperature. Anharmonicity, the long free paths of sound waves, any electrons' heat and a film's interfaces are left out.", "known_error": "It usually reads low, and it failed its check on changes. For about 35 chalcogenide glasses and films at room temperature, it gave a median of about 0.75 of the measured value, and 0.6 to 1.15 for eight in ten. Most bulk selenides read about 0.7, as did Ge₂Sb₂Te₅, the best-measured film, while one laboratory's films and two Te-rich glasses mostly read high. It followed the changes among bulk Ge–Ga–Se glasses, but among like tellurides it did worse than assuming none. Other temperatures are unchecked, and many such glasses soften or crystallise below 600 K.", "numerical_tests": "In tests on about ten chalcogenide cells, another k-point moved the value at 300 K by up to 4%, and the recommended 500 eV by about 1% at most. Leaving out the Born charges' forces lowered it by 2 to 6%. VASP's force constants, with our own sum, gave 7% more in one cell. Twice the atoms moved GeSe₂'s by −1 ± 3%.", "at_300_k_w_per_m_k": 0.145, "its_standard_error_over_the_cells": 0.003, "by_cell_at_300_k_w_per_m_k": {"1": 0.144, "2": 0.15, "3": 0.136, "4": 0.141, "5": 0.157, "6": 0.14}, "thermal_diffusivity_at_300_k_mm2_per_s": 0.113, "by_temperature_w_per_m_k": {"100 K": 0.135, "150 K": 0.14, "200 K": 0.143, "250 K": 0.144, "300 K": 0.145, "400 K": 0.145, "500 K": 0.146, "600 K": 0.146}, "notes_on_the_results": {"cautions": ["Cell 6: It had an imaginary mode of 3.6 cm⁻¹ at Γ, and was pushed along that and relaxed again."]}}, "minimum_thermal_conductivity": {"method": "Cahill and Pohl's formula, for comparison, with the speeds of sound from Voigt's averages of VASP's r²SCAN+rVV10 elastic constants. For those a learned potential proposed how the ions follow a strain.", "known_error": "It reads high. For about 35 chalcogenides, the value at 300 K was a median 1.3 times the measured one, and 1.1 to 2.1 for eight in ten. Such cells' Young's moduli average about 14% under the measured ones, so the speeds are probably a little low.", "longitudinal_and_transverse_speeds_km_per_s": [2.62, 1.4], "at_300_k_w_per_m_k": 0.3, "at_high_temperature_w_per_m_k": 0.31}, "thermodynamics": {"method": "Our harmonic sums over the same r²SCAN+rVV10 modes of our DFT code, at constant volume.", "known_error": "They weren't checked against measurements. They leave out anharmonicity, expansion, the glass transition and the configurational entropy.", "heat_capacity_j_per_g_k": {"100 K": 0.181, "150 K": 0.208, "200 K": 0.222, "250 K": 0.231, "300 K": 0.236, "400 K": 0.241, "500 K": 0.244, "600 K": 0.246}, "vibrational_entropy_at_300_k_j_per_k_and_mole_of_atoms": 44.0, "zero_point_energy_mev_per_atom": 25.9}, "vibrations": {"method": "Our sums over the same harmonic r²SCAN+rVV10 modes and Allen–Feldman diffusivities of our DFT code, with the cells pooled. A participation ratio is 1 where all atoms share a mode's energy equally.", "known_error": "They weren't checked against measurements. In four cells of various glasses, VASP's wavenumbers agreed within about 5 cm⁻¹ (root mean square). So small a cell describes the lowest band poorly, and overstates a localised mode's participation ratio.", "columns": ["per cent of the modes", "their mean diffusivity in mm²/s", "per cent of the conductivity at 300 K", "their mean participation ratio at Γ"], "by_wavenumber_per_cm": {"0 to 50": [20.4, 0.251, 47.9, 0.35], "50 to 100": [30.3, 0.139, 38.9, 0.38], "100 to 150": [21.4, 0.058, 11.2, 0.25], "150 to 200": [7.3, 0.012, 0.8, 0.08], "200 to 250": [1.7, 0.001, 0.0, 0.05], "250 to 300": [2.4, 0.003, 0.1, 0.04], "300 to 350": [6.8, 0.011, 0.6, 0.05], "350 to 400": [5.8, 0.011, 0.5, 0.04], "400 to 450": [2.1, 0.002, 0.0, 0.03], "450 to 500": [1.7, 0.002, 0.0, 0.03], "500 to 550": [0.1, 0.0, 0.0, 0.03]}}, "run_times": ["r²SCAN+rVV10 relaxation, perturbation theory and Allen–Feldman sums in our DFT code, 6 runs (96 to 104 atoms): 2,821 to 7,738 s each on 16 vCPUs (AMD EPYC)."]}